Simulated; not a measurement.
{"formula": "Ca6MgGa5", "space_group": "Cmmm", "property": "optical response and colour of a metal", "method": {"name": "r²SCAN", "program": "dft", "known_error": "In our tests on 21 metals, its reflectance near 633 nm missed the measured one by 4 percentage points in the median, but by 19 to 28 in copper, TiN and AuAl₂, and in an earlier test by 38 in VN."}, "notes": ["The spectrum is that of independent particles, without local fields or spin–orbit coupling. The free electrons' damping isn't calculated, but taken as 0.1 eV. The transitions between bands are smeared by 0.1 eV, and their lifetimes, which would smooth peaks and dips, are left out.", "A reflectance is a flat surface's at normal incidence, and the colour is that of its mirror reflection in daylight. They and ε are means over polarisations. The film is free-standing and has that mean ε, and the sunlight is AM1.5G. The sphere is far smaller than the wavelength, and a value for a range is a mean over photon energy. The dip is the lowest clear local minimum from 390 to 750 nm, and its place is only rough.", "The lowest plasmon is taken as the first energy at which ε₁ rises through zero with an ε₂ under 2, or under 5 if that zero is sharp. The strongest peak of energy loss can lie far higher. Over 8 eV ε₁ often grazes zero, so the plasmon can be many eV wide, and another zero could have counted. Its energy hasn't been tested against measurement."], "values": {"unscreened_plasma_energy_of_free_electrons_eV": 4.77, "least_unscreened_plasma_energy_over_polarisations_eV": 4.06, "polarisation_of_plasmon_and_onset": "along a", "lowest_plasmon_eV": 11.13, "interband_onset_eV": null, "reflectance_percent": {"450 nm": 58, "550 nm": 53, "633 nm": 60, "650 nm": 60}, "permittivity_at_633_nm": {"ε1": -6.9, "ε2": 13}, "dip_in_reflectance": {"wavelength_nm": 550, "reflectance_percent": 53}, "interband_ε2": {"0.5 eV": 51, "0.75 eV": 21, "1 eV": 13, "1.25 eV": 14, "1.5 eV": 15, "2 eV": 12, "3 eV": 8.1, "5 eV": 4.2}, "plasmonic_quality_−ε1/ε2_at_633_nm": 0.52, "colour_CIELAB": {"L*": 79, "a*": 4, "b*": -3, "C*": 5}, "sunlight_absorbed_by_an_opaque_piece_percent": 34, "daylight_through_a_10_nm_film_percent": 33, "width_of_hyperbolic_range_eV": 0.0, "absorption_of_a_small_sphere_in_water_um2_per_um3": {"400 to 700 nm": 23, "700 to 1350 nm": 7.1}, "mean_interband_ε2_from_800_to_2500_nm": 19}, "structure": {"cell": {"a": 5.213, "b": 15.724, "c": 7.349}, "sites": [["Ca", "4k", 0, 0, 0.2634], ["Ca", "8n", 0, 0.3277, 0.2518], ["Mg", "2b", 0.5, 0, 0], ["Ga", "2c", 0.5, 0, 0.5], ["Ga", "4i", 0, 0.1541, 0], ["Ga", "4j", 0, 0.1649, 0.5]], "relaxed_in": "r²SCAN", "starting_structure": "a calculated one from the Alexandria database"}, "ground_state": {"method": "r²SCAN", "program": "dft", "energy_above_hull_meV_per_atom": 58, "magnetic_order": "none"}, "notes_on_the_results": {"notes": ["The free electrons' plasma energy is 4.77 eV (5.1 along a, 5.0 along b and 4.1 along c). The plasmon is given for light polarised along a, where the crystal conducts best. With the transitions between bands, the lowest plasmon lies at 11.13 eV, where that polarisation's ε₁ rises through zero and ε₂, with the free electrons' part, is 0.28.", "For light polarised along a, the ε₂ of the transitions between bands is already over 1 at 0.3 eV, the lowest energy that is looked at, so no onset is given. A clear window, in which it stays under 1 just above the plasmon, is looked for only where the plasmon lies under 5 eV.", "The absorption of a small sphere of it in water has no strong, clear peak between 0.5 and 5 eV, but rises to 119 μm² per μm³ by 5 eV. The sphere's plasmon needs ε₁ near −3.5 and a small ε₂.", "The remaining notes are on the crystal's structure and ground state.", "The crystal's relaxation began in space group P2/m with 12 atoms in the primitive cell, and ended within 0.03 Å of the higher symmetry of space group Cmmm."]}, "run_times": {"this_property": ["r²SCAN single point with independent-particle optics (12 atoms, 192 k-points, 96-point k-mesh for the optics, 184 bands, k·p interpolation between the k-points): 58 s on 16 vCPUs (AMD EPYC)."]}}